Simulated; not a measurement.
{"formula": "LaY3O6", "space_group": "C2", "property": "point defect", "of": {"defect": "interstitial H"}, "method": {"name": "r²SCAN supercell at one k-point, searched from several starting structures in PBEsol, corrected for its size, and set against HSE06's band edges", "program": "VASP 6.6.1, with our DFT code for the band edges and the permittivity, and pydefect 0.10.1 for the correction", "known_error": "Hydrogen's levels were 0.07 eV from measured ones on average in eight semiconductors, though in wide gaps it came out deep where a shallow state is also seen; formation energies were 0.5 eV off for Schottky and Frenkel pairs, nearly all in halides, and a like calculation of neutral oxygen vacancies was 0.8 eV off."}, "notes": ["Charges from +1 to −1 were calculated, in a supercell of 80 atoms whose images lie 10.8 Å apart. There, at one mean-value k-point, away from Γ, VASP relaxed eleven defect structures with PBEsol, and then, with r²SCAN, the best at each charge that the defect held. A relaxation stops, often at its first step in the second functional, once it is predicted to gain under 4 meV more in the first or 8 meV in the second, and that gain is counted. One that runs out of steps may have up to 50 meV left. The size correction (after Kumagai and Oba) uses a static permittivity of 14.0 to 14.2 by axis.", "Only its likeliest places were calculated, so a lower one may have been missed. Only the nearest neighbours are listed, so longer bonds may be left out. HSE06 often makes so wide a gap too narrow, by a few tenths of an eV or, in the widest, by over 2 eV, so levels may lie further from one edge or both than is given, and one just inside the true gap may be missed. The edges' error also passes into the formation energies of charged states, and of those with a shallow or localised carrier.", "The remaining notes are on the crystal's structure and ground state.", "The gap in r²SCAN is typically 20 to 30% too narrow, by our tests."], "caution": "Some of these results are doubtful; see the notes after them.", "structure": {"cell": {"a": 15.293, "b": 10.789, "c": 10.785, "beta": 134.85}, "sites": [["La", "2a", 0, 0, 0], ["La", "2a", 0, 0.4939, 0], ["La", "4c", 0.03, 0.7764, 0.2831], ["Y", "2b", 0, 0.0609, 0.5], ["Y", "2b", 0, 0.5543, 0.5], ["Y", "4c", 0.0344, 0.2758, 0.7812], ["Y", "4c", 0.2415, 0.2789, 0.7386], ["Y", "4c", 0.2485, 0.5261, 0.9667], ["Y", "4c", 0.2487, 0.0262, 0.5339], ["Y", "4c", 0.2497, 0.2742, 0.249], ["O", "4c", 0.1056, 0.4049, 0.7045], ["O", "4c", 0.114, 0.1517, 0.0087], ["O", "4c", 0.1152, 0.1755, 0.4747], ["O", "4c", 0.1156, 0.9096, 0.5266], ["O", "4c", 0.1232, 0.3699, 0.2684], ["O", "4c", 0.1227, 0.6482, 0.2189], ["O", "4c", 0.123, 0.6698, 0.7568], ["O", "4c", 0.1317, 0.8761, 0.993], ["O", "4c", 0.1519, 0.1361, 0.7811], ["O", "4c", 0.1534, 0.6302, 0.5256], ["O", "4c", 0.1565, 0.4112, 0.0219], ["O", "4c", 0.1591, 0.9171, 0.2917]], "relaxed_in": "r²SCAN", "starting_structure": "a guess, made by putting other elements into another crystal's structure, and relaxing or resizing it with learned potentials"}, "values": {"host_band_gap_eV": 5.19, "stable_charges": [1, -1], "further_charges_may_be_stable": true, "transition_levels": [{"charges": "+1/-1", "above_valence_band_eV": 3.17, "below_conduction_band_eV": 2.02}], "formation_energy_with_fermi_level_at_valence_band_top_eV": {"+1": -1.96, "-1": 4.38}, "formation_energy_with_fermi_level_in_mid_gap_eV": 0.63, "growth_for_these_energies": {"favours_the_defect": "most", "chemical_potentials_from_elements_at_0_K_eV": {"H": -0.71}, "in_equilibrium_with": ["H₂ gas at 1000 K and 1 bar"]}}, "ground_state": {"method": "r²SCAN", "program": "our DFT code", "energy_above_hull_meV_per_atom": 22, "magnetic_order": "none"}, "notes_on_the_results": {"notes": ["Aligned by the mean electrostatic potential, HSE06's valence-band top lies 0.72 eV below r²SCAN's, and its conduction-band bottom 0.29 eV above r²SCAN's, whose gap is 4.18 eV with the supercell's settings. Unless it is said below, a deep level stays put while those edges move, so its depth changes by that edge's shift.", "The level (+1/−1) is where those two charges cross, but the charge 0 may be stable between them, since the search for a trapped electron found only one that has at most a quarter of its orbital on any one atom, and whose depth this method can't give. Such a carrier can still be a small polaron that one atom shares with its neighbours. By r²SCAN or r²SCAN+rVV10, with the self-interaction taken out, most that we examined had over two thirds of their orbital on seven atoms. The charge of −1 may not be stable at all, since the state at a charge of 0 may lie lower.", "At a charge of +1, it has 1 O at 0.99 Å. At a charge of −1, it has 2 Y at 2.30 to 2.38 Å, 2 La at 2.42 Å and 6 O at 2.59 to 2.73 Å.", "Much of the conduction-band bottom lies on La, whose 4f levels r²SCAN misplaces, so the defect's levels are less sure than usual.", "These further numbers aren't settled. A state at a charge of 0 isn't counted, since a carrier might trap itself more deeply. If it is counted, then by r²SCAN's own states, at +1, 0 and −1, the metastable (+1/0) lies 0.44 eV below the conduction-band bottom. At a charge of 0 the search for a trapped electron found one that is bound by 0.75 eV, but only 24% of it lies on its leading atom. The distortion that traps the electron costs 0.99 eV, so that its light would peak at 3.45 eV.", "H₂ is taken as no richer than at 1000 K and 1 bar, and all else is at 0 K. Steam and hydrogen's other gaseous compounds are counted only as solids at 0 K, so in a crystal that hydrogen reduces easily the true formation energy is higher. With the Fermi level less than 1.96 eV above the valence-band top, or less than 0.81 eV below the conduction-band bottom, its energy is below zero, so it would form until it had pushed the Fermi level back."]}, "run_times": {"this_property": ["Our DFT code, r²SCAN single point (40 atoms, 24 k-points): 25 s on 16 vCPUs (Intel Xeon).", "Our DFT code, HSE06 single point with band energies (40 atoms, 2×2×2 k-mesh, bands at 1 k-point): 6.3 min on 16 vCPUs (Intel Xeon).", "Our DFT code, r²SCAN single point with band energies (40 atoms, 3×3×3 k-mesh, bands at 4 k-points): 33 s on 16 vCPUs (Intel Xeon).", "Our DFT code, r²SCAN DFPT Γ-point phonons, permittivity and Born charges with their ground state (40 atoms, 24 k-points, further k-points of its own for the field's response): 4.6 min on 16 vCPUs (AMD EPYC).", "pydefect, finite-size charge corrections, 19 runs: 2 to 4 s each on 4 vCPUs, summing to 57 s.", "Its runs, timed or not, include those on the perfect crystal, and any on an element, but not those behind its hull of competing phases."]}}